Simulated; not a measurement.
{"formula": "V2O3F", "space_group": "Cmcm", "property": "band gap", "method": {"name": "HSE06, without phonons or spin–orbit coupling", "program": "dft", "known_error": "In our tests on seven magnetic oxides of Ti or V, HSE06's gap was 0.9 to 2.2 eV wider than the measured one."}, "notes": ["The least direct gap is taken within one spin.", "HSE06's band edges were sought on its k-mesh, at points where the ground state's bands lie at or near their edges, and where its own levels pointed to a narrower gap. So a place that symmetry doesn't fix is usually taken from those bands, and is only rough.", "HSE06 can hold up moments and open a false gap in a compound that is really a metal, as many with one d electron or a mixed valence are.", "Coordinates of k are in the reciprocal axes of the conventional cell.", "The remaining notes are on the crystal's structure and ground state.", "r²SCAN+U can choose the wrong magnetic order, or give one to a crystal that really has none."], "structure": {"cell": {"a": 6.283, "b": 6.788, "c": 11.882}, "sites": [["V", "4a", 0, 0, 0], ["V", "4c", 0, 0.0049, 0.25], ["V", "8f", 0, 0.4526, 0.1249], ["O", "8e", 0.3062, 0, 0], ["O", "8f", 0, 0.196, 0.1257], ["O", "8g", 0.1939, 0.4972, 0.25], ["F", "8f", 0, 0.1978, 0.624]], "relaxed_in": "r²SCAN+U (U = 1 eV on V)", "starting_structure": "a calculated one from the Materials Project"}, "values": {"band_gap_eV": 1.99, "gap_type": "indirect", "valence_top_at": "zone-boundary point k = (0, 1, 0)", "conduction_bottom_at": "near k = (0.38, 0, 0)", "least_direct_gap_eV": 2.05, "least_direct_gap_at": "near k = (0.42, 0, 0)", "sizes_of_the_largest_moments_within_atomic_spheres_μB": {"V": 1.5}}, "ground_state": {"method": "r²SCAN+U", "program": "dft", "energy_above_hull_meV_per_atom": 3, "band_gap_eV": 0.57, "magnetic_order": "ferromagnetic"}, "notes_on_the_results": {"notes": ["Both edges belong to the majority spin."]}, "run_times": {"this_property": ["HSE06 single point with band energies (24 atoms, 30 k-points, bands at 7 k-points, spin-polarised): 71 s on 16 vCPUs (AMD EPYC)."]}}